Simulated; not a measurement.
{"formula": "LiPuHfS4", "space_group": "Imma", "property": "relaxed structure and formation energy", "method": {"name": "r²SCAN", "program": "dft", "known_error": "On compounds of Pa to Cm in our tests, with or without rVV10, it missed over 50 measured formation enthalpies by 0.07 to 0.08 eV per atom and 147 volumes by 2.2% on average."}, "notes": ["A learned potential took the relaxation's first steps, and DFT finished it. No distortion of lower symmetry was looked for, except any that an order of spins or orbitals brings, so the crystal may be unstable against one.", "The values with spin–orbit coupling rest on a further run, with no atom moved and the spins started along c. All the others leave it out. With Pa to Cm we haven't tested the coupling's effect on the formation energy against measurement, and it can differ much between functionals and between programs.", "The hull is built from a list of measured and predicted phases of these elements, in the same method. Most of those were relaxed by a learned potential and then loosely by DFT, which in a few left the potential's cell as it was.", "In our tests the cohesive energies of 22 transition metals missed by 0.4 eV per atom on average, and a compound carries its elements' errors in proportion.", "In our tests the cohesive energies of Th to Cm missed by up to 1 eV per atom.", "The density takes Pu's mass number as 244.", "A label such as S1 counts that element's sites, in the structure's order.", "Our list of phases has no other structure of this formula, so none was compared.", "A partly filled 5f shell has several states in r²SCAN, and a calculation can end in one that is up to 0.1 eV per atom above the lowest, with another gap and another ranking of the magnetic orders.", "The moments on plutonium are the spins alone, without the orbital moment, which opposes the spin and is usually as large or larger. The real moments on plutonium, and their order, may be quite different, or they may vanish. With five 5f electrons plutonium's real moment is about 1 μB at most, and with six it is zero, so a larger spin here doesn't mean a larger real moment.", "Plutonium has no stable isotope, so this crystal is radioactive.", "With spin–orbit coupling a gap in r²SCAN is usually too narrow, so it needn't be nearer the real one than the gap without.", "r²SCAN can choose the wrong magnetic order, or give one to a crystal that really has none."], "caution": "Some of these results are doubtful; see the notes after them.", "structure": {"cell": {"a": 7.473, "b": 8.096, "c": 11.077}, "sites": [["Li", "4e", 0, 0.25, 0.6219], ["Pu", "4a", 0, 0, 0], ["Hf", "4c", 0.25, 0.25, 0.25], ["S", "8h", 0, 0.031, 0.2511], ["S", "8i", 0.2489, 0.25, 0.0211]], "relaxed_in": "r²SCAN", "before_relaxation": {"source": "a calculated one from the Alexandria database", "space_group": "Imma", "cell": {"a": 7.467, "b": 8.029, "c": 10.966}, "sites": [["Li", "4e", 0, 0.25, 0.6262], ["Pu", "4a", 0, 0, 0], ["Hf", "4c", 0.25, 0.25, 0.25], ["S", "8h", 0, 0.0283, 0.2514], ["S", "8i", 0.2466, 0.25, 0.0177]]}}, "values": {"formation_energy_eV_per_atom": -1.88, "energy_above_hull_meV_per_atom": 29, "cohesive_energy_eV_per_atom": 5.17, "band_gap_eV": 0.11, "gap_is_direct": true, "least_direct_gap_eV": 0.11, "density_g_per_cm3": 5.53, "volume_Å3_per_atom": 23.94, "magnetic_order": "ferromagnetic", "kind_of_order_is_decided_in_this_method": false, "net_moment_μB_per_formula_unit": 5.0, "formation_energy_with_spin_orbit_eV_per_atom": -1.866, "band_gap_with_spin_orbit_eV": 0.0, "dimensions_of_bonding": 3, "is_polar": false, "nearest_neighbours_Å": {"Li–S": 2.46, "Hf–S": 2.54, "Pu–S": 2.76}, "neighbours": {"Li": "4 S (2 at 2.46 and 2 at 2.67 Å) [LiS₄ tetrahedron, angles 100 to 117°]", "Pu": "6 S (4 at 2.76 and 2 at 2.79 Å) [PuS₆ octahedron, angles 81 to 99°]", "Hf": "6 S (2 at 2.54 and 4 at 2.58 Å) [HfS₆ octahedron]", "S1": "2 Hf at 2.58 Å, 1 Li at 2.67 Å and 1 Pu at 2.79 Å", "S2": "1 Li at 2.46 Å, 1 Hf at 2.54 Å and 2 Pu at 2.76 Å"}, "shortest_distances_of_other_pairs_Å": {"Hf–Hf": 3.74, "Pu–Hf": 3.91}, "lowest_mixture_of_other_formulas": [{"formula": "Pu2HfS5", "space_group": "Pnma", "share_of_atoms": 0.571, "formation_energy_eV_per_atom": -2.037, "structure_is_by_analogy": true}, {"formula": "Li2HfS3", "space_group": "C2/m", "share_of_atoms": 0.429, "formation_energy_eV_per_atom": -1.739, "structure_is_from": "Alexandria"}], "energy_above_that_mixture_meV_per_atom": 29}, "notes_on_the_results": {"notes": ["Through its 4 S, Li shares corners with 6 Pu and 6 Hf. Through its 6 S, Pu shares edges with 2 Pu and 4 Hf, and corners with 6 Li. Through its 6 S, Hf shares edges with 4 Pu and 2 Hf, and corners with 6 Li.", "The formation energy is relative to bcc Li, distorted δ-Pu (not its usual form, antiferromagnetic in r²SCAN, unlike the real metal), hcp Hf and orthorhombic S₈.", "The magnetic order is undecided, since the lowest states are too close to rank with confidence.", "The gap depends on the order: in r²SCAN and on the same k-points, another state, with opposed spins and no net moment, has a gap that is 0.16 eV wider.", "The band gap is direct, at Γ. Both edges of the gap belong to the majority spin. r²SCAN puts the filled 5f levels of plutonium too high and the empty ones too low, so the real gap may be much wider than r²SCAN's.", "With spin–orbit coupling any gap is at most 0.01 eV."]}, "run_times": {"relaxation_and_ground_state": ["The learned potential PET-OMat, first guess at the structure, which DFT may not use (14 atoms): 8 s on 4 vCPUs (AMD EPYC).", "r²SCAN single point, 3 runs (14 atoms, spin-polarised): from 46 s (72 k-points, light settings) to 57 s (4×4×4 k-mesh, light settings) on 4 vCPUs (Intel Xeon), summing to 2.5 min.", "r²SCAN single point, 11 runs (spin-polarised): from 23 s (28 atoms, 32 k-points, light settings) to 1.8 min (56 atoms, 16 k-points, light settings) on 16 vCPUs (Intel Xeon), summing to 11 min.", "r²SCAN relaxation (14 atoms, 72 k-points, spin-polarised, 7 steps): 2.6 min on 16 vCPUs (Intel Xeon).", "r²SCAN single point with band energies, 2 runs (14 atoms, 128 k-points, spin-polarised): 51 s (bands at 4 k-points) and 62 s (bands at 92 k-points) on 16 vCPUs (Intel Xeon).", "r²SCAN single point with band energies (14 atoms, 45 k-points, bands at 11 k-points, spin-polarised): 79 s on 4 vCPUs (Intel Xeon).", "r²SCAN+SOC single point with band energies (14 atoms, 45 k-points, bands at 11 k-points): 3.8 min on 16 vCPUs (Intel Xeon).", "Together these used 5.3 vCPU-hours."]}}